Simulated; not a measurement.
{"material": "amorphous Zr₅₈Ta₃₀Nb₁₂ oxide", "nominal_atomic_percent": {"Nb": 3.74, "O": 68.85, "Ta": 9.35, "Zr": 18.07}, "how_its_cells_were_made": "The learned potential PET-MAD-S 1.6 cooled 6 melts of about 100 atoms (starting temperature 4000 to 4300 K) at 88 to 95 K/ps, with its pressure corrected to DFT's, to 45% of their starting temperature, and then to 300 K in a few ps. VASP, in r²SCAN+rVV10 without spin, then relaxed each glass's atoms and volume at 0 K. Springs kept the hot anions from pairing. So fast a quench leaves more disorder than a real glass has, and the composition may really crystallise or unmix.", "cell": "Number 1 of 6. One cell's values scatter about the glass's.", "atoms_in_the_cell": {"Nb": 4, "O": 71, "Ta": 10, "Zr": 18}, "structure": {"method": "A learned potential's quench, last relaxed in r²SCAN+rVV10 by our DFT code.", "cubic_cell_side_angstrom": 10.98, "positions_angstrom": {"Nb": [[4.46, 3.34, 4.96], [5.2, 4.63, 7.71], [7.14, 8.42, 0.81], [1.86, 4.34, 7.33]], "O": [[6.94, 4.96, 8.51], [1.01, 7.77, 9.07], [10.52, 3.94, 1.57], [2.87, 7.73, 0.79], [4.22, 7.6, 4.21], [2.59, 2.11, 10.4], [9.7, 6.45, 8.79], [7.21, 9.75, 10.38], [10.12, 0.44, 8.2], [7.66, 8.16, 4.38], [3.21, 10.5, 1.33], [7.34, 6.69, 1.89], [5.96, 3.38, 6.14], [8.7, 7.43, 0.05], [5.88, 7.51, 10.57], [2.38, 6.2, 6.87], [3.6, 3.63, 6.85], [2.58, 8.72, 5.84], [7.44, 10.73, 7.89], [6.85, 7.8, 7.45], [6.25, 5.92, 4.3], [4.6, 9.07, 7.06], [10.84, 1.65, 5.93], [0.09, 8.58, 0.74], [6.49, 0.85, 2.98], [8.6, 4.53, 10.53], [7.79, 2.22, 0.93], [5.67, 2.71, 8.55], [5.17, 6.1, 6.66], [10.18, 6.63, 2.67], [0.03, 10.03, 6.36], [9.22, 0.67, 2.95], [8.39, 10.61, 5.49], [10.87, 2.96, 10.2], [9.45, 3.33, 4.22], [2.39, 5.16, 0.58], [10.83, 6.01, 0.01], [0.51, 7.42, 5.19], [1.52, 2.15, 2.11], [3.6, 4.84, 4.59], [1.64, 5.62, 3.21], [1.9, 8.15, 3.14], [8.85, 5.67, 5.69], [3.92, 7.7, 9.15], [1.04, 10.84, 3.04], [4.18, 4.97, 9.24], [4.74, 6.35, 1.83], [0.57, 4.27, 6.02], [7.95, 4.34, 2.4], [9.53, 4.06, 7.81], [1.97, 10.29, 8.33], [5.73, 9.76, 4.83], [8.17, 2.21, 6.46], [5.72, 1.59, 10.9], [4.1, 1.78, 1.71], [2.26, 0.25, 5.87], [5.16, 0.81, 6.49], [5.85, 4.11, 0.78], [8.4, 9.42, 1.91], [9.24, 8.1, 6.6], [1.15, 4.86, 8.96], [5.83, 9.08, 2.06], [7.92, 1.9, 9.12], [4.69, 10.47, 9.38], [10.16, 9.19, 3.83], [1.54, 2.37, 7.81], [3.41, 10.22, 3.84], [3.53, 1.84, 4.27], [10.02, 0.32, 0.3], [5.56, 3.46, 3.28], [9.45, 9.23, 9.07]], "Ta": [[6.16, 5.32, 2.58], [6.74, 1.57, 7.41], [1.02, 0.63, 7.37], [9.2, 9.92, 7.0], [10.24, 4.54, 9.46], [4.11, 10.36, 5.74], [9.85, 3.15, 5.98], [6.0, 2.18, 1.79], [10.41, 7.89, 10.05], [2.73, 0.86, 2.78]], "Zr": [[2.51, 8.25, 7.87], [9.27, 2.64, 2.36], [2.4, 6.63, 4.74], [7.6, 10.19, 3.7], [3.91, 0.71, 10.72], [1.45, 3.33, 0.49], [5.72, 8.86, 8.92], [10.35, 10.21, 1.97], [6.91, 3.36, 10.15], [5.93, 7.68, 5.38], [8.27, 6.3, 7.45], [9.09, 5.68, 1.29], [3.85, 8.61, 2.4], [8.76, 0.19, 9.82], [4.01, 6.32, 10.82], [9.6, 7.25, 4.55], [1.21, 6.69, 1.67], [1.08, 9.5, 4.65]]}}, "density": {"method": "The volume that VASP's r²SCAN+rVV10 gave after the learned potential's quench.", "known_error": "It was 4% from the measured density (root mean square) in 45 oxide glasses and dense films.", "g_per_cm3": 6.22}, "thermal_conductivity": {"method": "Calculated by the harmonic theory of Allen and Feldman, in r²SCAN+rVV10 without spin, by our plane-wave PAW DFT code. That relaxed the cell's atoms again at its volume, to 0.003 eV/Å, and found its force constants by perturbation theory, at 500 eV and Γ. They were interpolated to 4×4×4 wavevectors, with the long-ranged forces of the Born charges. A mode's diffusivity sums its couplings to the others by the heat flux, and we gave that sum's delta function a Gaussian's standard deviation of 1.1 meV, which is four spacings of the lower half of the modes. The modes have Bose–Einstein statistics, and the structure is frozen at every temperature. Anharmonicity, the long free paths of sound waves, any electrons' heat and a film's interfaces are left out.", "known_error": "It usually reads low, and it failed its check on films. For about 55 bulk oxide glasses at room temperature, it gave a median 0.8 of the measured value, and 0.65 to 1.1 for eight in ten. About a quarter of those were measured as diffusivities, which we multiplied by our own heat capacities. For 19 oxide and nitride films the median was 0.8 too, but that range was 0.5 to 1.6, and it predicted the changes between one laboratory's films no better than assuming none. In–Zn and In–Ga–Zn oxides read 0.45 to 0.75, and no oxide of Hf or Zr could be checked. Other temperatures are nearly unchecked, and the cold values can be much lower still, as Si₃N₄'s was at 100 K.", "at_300_k_w_per_m_k": 0.903, "along_x_y_and_z_at_300_k_w_per_m_k": [0.906, 0.881, 0.92], "by_temperature_w_per_m_k": {"100 K": 0.434, "150 K": 0.613, "200 K": 0.742, "250 K": 0.835, "300 K": 0.903, "400 K": 0.988, "500 K": 1.04, "600 K": 1.07}}, "dielectric_response": {"method": "Perturbation theory in r²SCAN+rVV10 by our DFT code, on a shifted 2×2×2 mesh, with the ions' part from the harmonic modes at Γ. One soft mode can dominate that part in a cell.", "known_error": "These weren't themselves checked against measurements. In 356 oxide cells both constants were a median 2% above those of a method in VASP, whose static constant erred by about 25% against measured oxides. That one was 1.6 to 1.8 times too high for five of nine films with much La or Zr, and only 0.4 to 0.6 of the four highest measured constants, those of Nb₂O₅, SrTa₂O₆, LaLuO₃ and a bismuth borate.", "electronic_dielectric_constant": 4.68, "static_dielectric_constant": 23.2, "mean_born_charges_e": {"Nb": 6.12, "O": -2.59, "Ta": 6.26, "Zr": 5.36}}, "run_times": ["r²SCAN+rVV10 relaxation, perturbation theory with a field and Allen–Feldman sums in our DFT code (103 atoms): 606 s on 16 vCPUs (AMD EPYC)."]}